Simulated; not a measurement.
{"material": "amorphous Hf₀.₆Zr₀.₄O₂ on SiGe", "family": "amorphous insulators on silicon, germanium and other cubic channels", "design": {"channel": "SiGe", "host": "Hf", "guest": "Zr", "share": 0.4, "nitrogen": 0}, "what": "one cell of amorphous Hf₀.₆Zr₀.₄O₂", "formula": "Hf20Zr13O66", "method": "Quenched from the melt with the learned potential PET-MAD, which also gave the vibrations, and relaxed with its cell in r²SCAN (our DFT code). The gap with vibrations is from one snapshot, so its difference from the gap at rest is noisy. A gap is at Γ. It passes over one filled level for every 20 anions, and up to as many empty ones that are spread over fewer than ten atoms. The optical permittivity is from r²SCAN in VASP.", "check_against_measurements": {"summary": "This method failed its check, against internal photoemission from one group on 12 channels and photoemission from seven groups on silicon. Between channels, a change in the insulator's conduction edge over the channel's valence edge was 0.68 eV off (root mean square), where 0.5 was allowed and predicting no change gives 0.70. A change of insulator was 0.69 eV off for electrons, against 0.64, and 0.87 for holes, against 0.92. Without silica, both were about twice as far off as predicting no change. Against internal photoemission, the conduction edges of insulators other than silica lay 0.5 eV too low on silicon, on average, and 0.5 eV too high on germanium. Barriers for holes were 0.7 eV too high on average, and Al₂O₃'s and HfO₂'s on silicon 0.9 to 2.3 eV too high. Nine of the alloy channels weren't compared, SiGe among them. The channel's gap, which the barrier for electrons subtracts, is unchecked, as are the density, the permittivity and the bonds.", "properties": {}}, "caveats": ["By our own rule, a cell is partly crystallised if its cations' strongest Bragg peak is over half a perfect crystal's. Glassy ones have 0.15 to 0.4 of it, and some lie between.", "The hybrid's gaps of these glasses can miss those of real films by about 2 eV either way. Silica's is 9.9 eV against a measured 8.9 (Afanas'ev and Stesmans, 2000)."], "quench_ps": 14.1, "partly_crystallised": false, "density_g_cm3": 7.366, "optical_permittivity_zz": 4.207, "gap_ev": {"r2scan": 4.188, "hse06": 5.279, "dielectric_dependent_pbe0": 5.927, "dielectric_dependent_pbe0_with_vibrations": 5.631}, "cations": {"Hf": {"anions_around": 6.35, "median_bond_angstrom": 2.102}, "Zr": {"anions_around": 6.231, "median_bond_angstrom": 2.117}}, "largest_force_left_ev_angstrom": 0.032, "structure_from_learned_potential": {"lattice_angstrom": [[10.954, 0.0, 0.0], [0.0, 10.954, 0.0], [0.0, 0.0, 10.954]], "sites_fractional": [["Hf", 0.2337, 0.8888, 0.1411], ["Hf", 0.9257, 0.5782, 0.3875], ["Hf", 0.5723, 0.3754, 0.0779], ["Zr", 0.761, 0.5731, 0.9645], ["Zr", 0.1266, 0.1784, 0.1458], ["O", 0.84, 0.0369, 0.095], ["O", 0.6841, 0.2344, 0.1468], ["Hf", 0.8506, 0.8823, 0.2115], ["O", 0.2518, 0.0735, 0.5049], ["O", 0.1043, 0.1842, 0.6884], ["O", 0.0334, 0.7344, 0.7946], ["O", 0.0685, 0.5364, 0.2722], ["O", 0.2134, 0.7191, 0.2154], ["Hf", 0.5424, 0.8857, 0.21], ["O", 0.9521, 0.241, 0.2007], ["O", 0.4162, 0.8086, 0.0894], ["O", 0.5162, 0.7292, 0.3166], ["O", 0.3613, 0.6752, 0.864], ["Zr", 0.3659, 0.8012, 0.7186], ["O", 0.5379, 0.4725, 0.9159], ["O", 0.2543, 0.4376, 0.8498], ["O", 0.5965, 0.9604, 0.5217], ["Hf", 0.4721, 0.6502, 0.0053], ["O", 0.145, 0.8073, 0.447], ["Zr", 0.3036, 0.7257, 0.3822], ["O", 0.3064, 0.5484, 0.3655], ["Zr", 0.5914, 0.0877, 0.6778], ["Hf", 0.0744, 0.7708, 0.6153], ["O", 0.2033, 0.8963, 0.6752], ["O", 0.7031, 0.8777, 0.3385], ["O", 0.9103, 0.6597, 0.0119], ["O", 0.9669, 0.6299, 0.564], ["O", 0.6915, 0.3552, 0.4145], ["O", 0.5266, 0.3737, 0.2584], ["O", 0.7658, 0.3892, 0.9921], ["Zr", 0.2472, 0.4837, 0.2067], ["Zr", 0.0852, 0.0222, 0.4345], ["O", 0.3495, 0.9514, 0.8452], ["O", 0.7113, 0.4023, 0.6666], ["O", 0.9133, 0.7147, 0.2581], ["Hf", 0.7073, 0.7714, 0.7593], ["O", 0.3963, 0.5195, 0.1054], ["O", 0.0456, 0.0119, 0.8436], ["O", 0.257, 0.0586, 0.0588], ["Hf", 0.0062, 0.858, 0.9229], ["Hf", 0.174, 0.6117, 0.8607], ["Zr", 0.9294, 0.1109, 0.7324], ["O", 0.0382, 0.2433, 0.983], ["Hf", 0.0485, 0.667, 0.1348], ["O", 0.5484, 0.5522, 0.4796], ["O", 0.1657, 0.7695, 0.9839], ["Hf", 0.4077, 0.0903, 0.953], ["O", 0.531, 0.1997, 0.5038], ["O", 0.9226, 0.4146, 0.4957], ["O", 0.7738, 0.0975, 0.6279], ["O", 0.2274, 0.3027, 0.2108], ["O", 0.0416, 0.4895, 0.7891], ["Zr", 0.6039, 0.748, 0.4878], ["Zr", 0.8859, 0.4664, 0.6741], ["O", 0.7632, 0.8128, 0.5875], ["O", 0.8273, 0.4613, 0.2755], ["O", 0.8268, 0.863, 0.8788], ["O", 0.4186, 0.0265, 0.6465], ["O", 0.6366, 0.5603, 0.1218], ["O", 0.2286, 0.6731, 0.6754], ["Hf", 0.7915, 0.9729, 0.4859], ["Zr", 0.1087, 0.3159, 0.826], ["Hf", 0.8753, 0.2869, 0.3679], ["O", 0.0239, 0.8682, 0.1159], ["O", 0.6269, 0.9472, 0.7967], ["O", 0.748, 0.6386, 0.4182], ["O", 0.9255, 0.2976, 0.7536], ["O", 0.7946, 0.6038, 0.7804], ["O", 0.8023, 0.1277, 0.8869], ["O", 0.4005, 0.8194, 0.5172], ["O", 0.4398, 0.267, 0.0203], ["O", 0.6295, 0.7046, 0.9214], ["O", 0.0042, 0.1794, 0.4408], ["Hf", 0.6017, 0.2106, 0.3237], ["Hf", 0.5723, 0.3912, 0.5608], ["Hf", 0.2464, 0.0657, 0.7082], ["Zr", 0.6498, 0.5217, 0.3121], ["O", 0.9737, 0.9596, 0.5914], ["O", 0.346, 0.9026, 0.2975], ["O", 0.5453, 0.017, 0.0483], ["O", 0.5213, 0.1812, 0.8181], ["O", 0.1461, 0.5383, 0.0414], ["O", 0.5126, 0.0521, 0.2991], ["Hf", 0.4178, 0.0038, 0.4579], ["Hf", 0.7095, 0.9804, 0.9677], ["O", 0.5464, 0.7352, 0.6741], ["Hf", 0.8461, 0.2265, 0.0437], ["O", 0.7622, 0.1362, 0.3755], ["Zr", 0.4169, 0.3534, 0.8371], ["O", 0.4278, 0.3746, 0.6635], ["O", 0.28, 0.2002, 0.8416], ["O", 0.9254, 0.9503, 0.3601], ["O", 0.6958, 0.848, 0.1079], ["O", 0.1398, 0.0265, 0.2539]]}, "structure_after_r2scan": {"lattice_angstrom": [[10.963, 0.181, 0.087], [0.181, 10.749, 0.103], [0.087, 0.103, 11.123]], "sites_fractional": [["Hf", 0.2326, 0.8861, 0.1428], ["Hf", 0.9273, 0.5766, 0.3898], ["Hf", 0.567, 0.3758, 0.0786], ["Zr", 0.766, 0.5783, 0.9708], ["Zr", 0.1246, 0.179, 0.1474], ["O", 0.8422, 0.0321, 0.087], ["O", 0.6824, 0.2321, 0.1488], ["Hf", 0.8503, 0.8852, 0.2158], ["O", 0.2498, 0.0755, 0.5011], ["O", 0.0992, 0.1856, 0.6878], ["O", 0.0373, 0.7395, 0.7973], ["O", 0.0729, 0.5322, 0.2775], ["O", 0.2169, 0.7129, 0.2179], ["Hf", 0.5418, 0.888, 0.207], ["O", 0.948, 0.2373, 0.2008], ["O", 0.4154, 0.8102, 0.0901], ["O", 0.5281, 0.7248, 0.3104], ["O", 0.3602, 0.6755, 0.8654], ["Zr", 0.366, 0.7968, 0.716], ["O", 0.5372, 0.4735, 0.916], ["O", 0.2521, 0.4341, 0.8548], ["O", 0.5964, 0.9612, 0.5208], ["Hf", 0.472, 0.6516, 0.003], ["O", 0.1516, 0.8013, 0.4507], ["Zr", 0.3103, 0.7202, 0.3816], ["O", 0.3125, 0.5403, 0.3653], ["Zr", 0.586, 0.0882, 0.6711], ["Hf", 0.0765, 0.7681, 0.6188], ["O", 0.2038, 0.8965, 0.6706], ["O", 0.7051, 0.8805, 0.341], ["O", 0.9157, 0.6638, 0.0136], ["O", 0.9699, 0.6295, 0.5633], ["O", 0.6895, 0.3602, 0.4109], ["O", 0.526, 0.3793, 0.259], ["O", 0.7664, 0.3917, 0.9948], ["Zr", 0.2526, 0.4798, 0.2102], ["Zr", 0.0864, 0.0162, 0.4352], ["O", 0.3478, 0.9488, 0.8399], ["O", 0.713, 0.4152, 0.6588], ["O", 0.9105, 0.7123, 0.2566], ["Hf", 0.7057, 0.7723, 0.7583], ["O", 0.3985, 0.5167, 0.1032], ["O", 0.038, 0.0118, 0.8437], ["O", 0.2536, 0.057, 0.0557], ["Hf", 0.0011, 0.8571, 0.9288], ["Hf", 0.1747, 0.6108, 0.8648], ["Zr", 0.9233, 0.1142, 0.7343], ["O", 0.0358, 0.243, 0.985], ["Hf", 0.051, 0.664, 0.1382], ["O", 0.544, 0.5611, 0.4765], ["O", 0.1641, 0.7654, 0.9873], ["Hf", 0.4022, 0.0871, 0.9473], ["O", 0.5317, 0.207, 0.5059], ["O", 0.9198, 0.4123, 0.4948], ["O", 0.7717, 0.0975, 0.6277], ["O", 0.2283, 0.2969, 0.2128], ["O", 0.0433, 0.4921, 0.7877], ["Zr", 0.608, 0.7505, 0.4884], ["Zr", 0.8874, 0.4713, 0.6732], ["O", 0.7643, 0.8095, 0.5881], ["O", 0.8293, 0.4655, 0.274], ["O", 0.8252, 0.8617, 0.8751], ["O", 0.4163, 0.0236, 0.6411], ["O", 0.6341, 0.5633, 0.1189], ["O", 0.232, 0.6683, 0.6794], ["Hf", 0.7942, 0.9721, 0.487], ["Zr", 0.107, 0.3146, 0.8279], ["Hf", 0.8721, 0.2886, 0.3667], ["O", 0.026, 0.8685, 0.1199], ["O", 0.6256, 0.9495, 0.7966], ["O", 0.7488, 0.6361, 0.4213], ["O", 0.9213, 0.3019, 0.7591], ["O", 0.7989, 0.6043, 0.7878], ["O", 0.7967, 0.1318, 0.8876], ["O", 0.405, 0.8157, 0.5127], ["O", 0.4419, 0.2645, 0.0155], ["O", 0.6289, 0.7097, 0.9225], ["O", 0.9999, 0.1752, 0.4408], ["Hf", 0.6003, 0.2137, 0.3268], ["Hf", 0.5737, 0.3991, 0.5595], ["Hf", 0.245, 0.0666, 0.7047], ["Zr", 0.6481, 0.531, 0.3082], ["O", 0.9748, 0.953, 0.5905], ["O", 0.3486, 0.9, 0.2963], ["O", 0.5413, 0.0153, 0.0447], ["O", 0.5139, 0.1801, 0.8109], ["O", 0.1477, 0.5313, 0.0469], ["O", 0.5112, 0.0553, 0.3], ["Hf", 0.415, 0.0021, 0.4555], ["Hf", 0.7079, 0.9801, 0.9652], ["O", 0.549, 0.7342, 0.6746], ["Hf", 0.8457, 0.2253, 0.0444], ["O", 0.7619, 0.1365, 0.3764], ["Zr", 0.4197, 0.3573, 0.8369], ["O", 0.4321, 0.3905, 0.6666], ["O", 0.2771, 0.1992, 0.837], ["O", 0.9286, 0.9453, 0.362], ["O", 0.6986, 0.8486, 0.1111], ["O", 0.1408, 0.024, 0.2552]]}, "run_times": ["r²SCAN and HSE06 on the channel's crystal in our DFT code (8 atoms): 40 s on 16 vCPUs (AMD EPYC).", "melt, quench and vibrations of the glass with PET-MAD, 6 runs (99 atoms): 1,323 to 3,395 s each on 4 vCPUs (AMD EPYC, Intel Xeon).", "r²SCAN relaxation of the glass in our DFT code, 6 runs (99 atoms): 97 to 280 s each on 16 vCPUs (AMD EPYC, Intel Xeon).", "levels of the glass in our DFT code, once with HSE06 and twice with dielectric-dependent PBE0, 6 runs (99 atoms): 339 to 911 s each on 16 vCPUs (AMD EPYC, Intel Xeon).", "melt and quench of the insulator on the channel with PET-MAD, 10 runs (224 atoms): 705 to 1,333 s each on 16 vCPUs (AMD EPYC, Intel Xeon).", "r²SCAN relaxation of the stack in our DFT code, 10 runs (224 atoms): 188 to 501 s each on 16 vCPUs (AMD EPYC, Intel Xeon)."]}